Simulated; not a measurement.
{"formula": "CdS", "space_group": "F-43m", "property": "the elastic constants, and the bulk, shear and Young's moduli", "method": {"name": "small strains, starting from the crystal as relaxed in PBEsol", "program": "our DFT code", "run_in": "PBEsol", "as_run": ["Our DFT code strained the relaxed crystal, in PBEsol."], "in_general": "The cell is strained slightly along each independent direction, its atoms are relaxed, and the elastic constants are read from the stresses, in the ground state's own method and magnetic order. The moduli are Hill's means for a dense polycrystal at 0 K. They say how a perfect crystal gives at first, and nothing of when it yields or breaks. Our DFT code, VASP or ABINIT gives the forces and stresses, and our own scripts fit the constants to them. Outside our DFT code they also relax the atoms, and they correct VASP's stress for its cutoff."}, "notes": ["Our DFT code strained the relaxed crystal, in PBEsol."], "values": {"bulk_modulus_in_GPa": 61, "shear_modulus_in_GPa": 18, "Young's_modulus_in_GPa": 48}, "structure": {"cell": {"a": 5.824}, "sites": [["Cd", "4a", 0, 0, 0], ["S", "4c", 0.25, 0.25, 0.25]], "relaxed_in": "PBEsol", "starting_structure": "a measured one from the Crystallography Open Database"}, "notes_on_the_results": {"notes": ["Elastic constants in GPa (atoms relaxed under strains of about 1%): C₁₁ = 74.4, C₁₂ = 54.9, C₄₄ = 26.3.", "A polycrystal, by Hill's mean: bulk modulus 61.4 GPa, shear modulus 17.6 GPa, Young's modulus 48.3 GPa, Poisson's ratio 0.37."]}, "run_times": {"this_calculation": ["Our DFT code, PBEsol relaxation in a fixed cell for the elastic constants, 2 runs (2 atoms, 7×7×7 k-mesh, 3 steps): 9 to 10 s each on 4 vCPUs (Intel Xeon)."]}}